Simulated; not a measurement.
{"formula": "K2HfH6", "space_group": "P-62m", "property": "point defect", "of": {"defect": "Nb on Hf's site"}, "method": {"name": "DD-RSH-CAM supercell at one k-point, with the atoms held where r²SCAN left them after a search in PBEsol, and corrected for its size", "program": "VASP 6.6.1, with our DFT code for the band gap and the permittivities, and pydefect 0.10.1 for the correction", "known_error": "Seventeen donors' levels were 0.19 eV from measured ones on average, but the six deeper than 0.1 eV were 0.4 off and the worst 1.7."}, "notes": ["Charges from +1 to −1 were calculated, in a supercell of 81 atoms whose images lie 9.8 Å apart. There, at one mean-value k-point, away from Γ, VASP relaxed 14 defect structures with PBEsol, and then, with r²SCAN, the best at each charge that the defect held. A relaxation stops, often at its first step in the second functional, once it is predicted to gain under 4 meV more in the first or 8 meV in the second, and that gain is counted. One that runs out of steps may have up to 50 meV left. The size correction (after Kumagai and Oba) uses a static permittivity of 5.9 to 8.9 by axis.", "Where Nb has a partly filled d or f shell, its levels are less sure, since its structures and spins come from semilocal functionals, and a hybrid too can misplace such a shell.", "Each charge's spin was chosen at a k-point that splits degenerate levels, and in PBEsol unless another came close there, so a higher one may be the true one. Only the nearest neighbours are listed, so longer bonds may be left out.", "The remaining notes are on the crystal's structure and ground state.", "The gap in r²SCAN is typically 20 to 30% too narrow, by our tests."], "values": {"host_band_gap_eV": 6.13, "stable_charges": [1, 0, -1], "transition_levels": [{"charges": "+1/0", "above_valence_band_eV": 4.52, "below_conduction_band_eV": 1.61}, {"charges": "0/-1", "above_valence_band_eV": 4.84, "below_conduction_band_eV": 1.29}]}, "structure": {"cell": {"a": 6.318, "c": 3.257}, "sites": [["K", "2c", "1/3", "2/3", 0], ["Hf", "1b", 0, 0, 0.5], ["H", "3f", 0.1972, 0, 0], ["H", "3g", 0.6916, 0, 0.5]], "relaxed_in": "r²SCAN", "starting_structure": "a guess, made by putting other elements into another crystal's structure, and relaxing or resizing it with learned potentials"}, "ground_state": {"method": "r²SCAN", "program": "our DFT code", "energy_above_hull_meV_per_atom": 0, "magnetic_order": "none"}, "notes_on_the_results": {"notes": ["VASP then ran DD-RSH-CAM on three of the defect's structures and on the perfect cell, with the atoms held. Those are the states that were stable in r²SCAN or might become so, with any other spin that lay lowest in PBEsol but that neither of the two could hold, and the hybrid hasn't tested any other charge. The valence-band top is the perfect cell's highest level, moved by r²SCAN's step from its k-point to the true top, and the gap of 6.1 eV is DD-RSH-CAM's by our DFT code. These values leave out spin–orbit coupling, which narrows the ground state's gap by 0.10 eV. DD-RSH-CAM's share of exact exchange falls from 100% at short range to 28% at long range, which is the inverse of the crystal's electronic permittivity, and is half way between at 0.4 Å. Where a band edge is made of d levels whose shell isn't full, DD-RSH-CAM's gap can be far too wide: by 1 to 3 eV in the monoxides from MnO to NiO (Liu et al., 2020, J. Phys.: Condens. Matter 32, 015502). In our tests it is 0.7 eV too wide in TiO₂, whose shell is empty, and in LiCoO₂, whose cobalt has no moment, it is 6.5 eV where HSE06 gives 4.2.", "As the Fermi level rises through the gap, the defect's charge goes from +1 to 0, then −1. (+1/0) lies 4.52 eV above the valence-band top and 1.61 eV below the conduction-band bottom. (0/−1) lies 4.84 eV above the valence-band top and 1.29 eV below the conduction-band bottom.", "Counting from the valence-band top, the study from r²SCAN's energies, in HSE06's gap of 4.9 eV, has (+1/0) at 3.79 eV; (0/−1) at 4.15 eV. That puts (+1/0) 1.09 eV and (0/−1) 0.73 eV below HSE06's conduction-band bottom.", "At a charge of +1, it has 9 H at 1.82 to 1.92 Å, where Hf had 9 H at 1.95 to 2.05 Å. At a charge of 0, with one unpaired electron and 54% of the atoms' spin on one Nb, it has 9 H at 1.83 to 1.96 Å, where Hf had 9 H at 1.95 to 2.05 Å. At a charge of −1, it has 8 H at 1.87 to 1.96 Å, where Hf had 9 H at 1.95 to 2.05 Å (of which 1 H is now 3.74 Å away), and one H atom has moved 1.6 Å away from the defect's site."]}, "run_times": {"this_property": ["Our DFT code, r²SCAN DFPT permittivity and Born charges with their ground state (9 atoms, 112 k-points, further k-points of its own for the field's response): 22 s on 4 vCPUs (Intel Xeon).", "Our DFT code, RPA@r²SCAN dielectric matrix at one q-point with its ground state (9 atoms, 12 k-points, 1,010 empty bands, 150 eV screening cutoff): 19 s on 16 vCPUs (Intel Xeon).", "Our DFT code, DD-RSH-CAM single point (9 atoms, 54 k-points): 23 s on 16 vCPUs (Intel Xeon).", "Our DFT code, DD-RSH-CAM's screened stand-in single point with band energies (9 atoms, 54 k-points, bands at 4 k-points): 19 s on 16 vCPUs (Intel Xeon).", "Our DFT code, r²SCAN single point (9 atoms, 112 k-points): 7 s on 4 vCPUs (Intel Xeon).", "Our DFT code, HSE06 single point with band energies (9 atoms, 54 k-points, bands at 4 k-points): 17 s on 16 vCPUs (Intel Xeon).", "Our DFT code, r²SCAN single point with band energies (9 atoms, 225 k-points, bands at 4 k-points): 13 s on 4 vCPUs (Intel Xeon).", "Our DFT code, r²SCAN DFPT Γ-point phonons, permittivity and Born charges with their ground state (9 atoms, 112 k-points, further k-points of its own for the field's response): 12 s on 16 vCPUs (Intel Xeon).", "pydefect, finite-size charge corrections, 16 runs: 2 to 3 s each on 4 vCPUs, summing to 39 s.", "Its runs, timed or not, include those on the perfect crystal, and the semilocal search for the defect's structures."]}}